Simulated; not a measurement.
{"formula": "Rb3AuClF", "space_group": "P2_1/m", "property": "electric field gradients and quadrupole couplings", "method": {"name": "r²SCAN+rVV10", "program": "dft", "known_error": "These runs use's own PAW data, which differ from the ground state's."}, "notes": ["The gradients are for atoms at rest. Vzz is the tensor's principal value of largest size. A coupling is the size of eQVzz/h, for the isotope's tabulated quadrupole moment Q (Stone, IAEA, INDC(NDS)-0833, 2021). A site's number counts its element's sites in the structure's order.", "Spin–orbit coupling is left out, which can move the gradients at and beside Au. In our tests it moved some heavy elements' by next to nothing, and Bi's in Bi₂Se₃ by over half.", "The remaining notes are on the crystal's structure and ground state.", "In our tests on compounds of Rh, Ir, Pd, Pt or Au with oxygen or a halogen, the gap in r²SCAN+rVV10 was typically 30 to 50% narrower than HSE06's, which may itself be too wide."], "caution": "Some of these results are doubtful; see the notes after them.", "values": {"sites": {"Rb1": {"Vzz_1e21_V_per_m2": -4.3, "asymmetry": 0.28, "isotope": "87Rb", "quadrupole_coupling_size_MHz": 13.9, "highest_NQR_line_MHz": 7.03}, "Rb2": {"Vzz_1e21_V_per_m2": -4.65, "asymmetry": 0.43, "isotope": "87Rb", "quadrupole_coupling_size_MHz": 15.0, "highest_NQR_line_MHz": 7.73}, "Rb3": {"Vzz_1e21_V_per_m2": -2.88, "asymmetry": 0.18, "isotope": "87Rb", "quadrupole_coupling_size_MHz": 9.29, "highest_NQR_line_MHz": 4.67}, "Au": {"Vzz_1e21_V_per_m2": -2.79, "asymmetry": 0.69, "Vzz_axis": "at 71° to its shortest bond (to Rb)", "isotope": "197Au", "quadrupole_coupling_size_MHz": 36.9, "highest_NQR_line_MHz": 19.8}, "Cl": {"Vzz_1e21_V_per_m2": 0.33, "asymmetry": 0.16, "isotope": "35Cl", "quadrupole_coupling_size_MHz": 0.644, "highest_NQR_line_MHz": 0.323}, "F": {"Vzz_1e21_V_per_m2": 0.38, "asymmetry": 0.88}}}, "structure": {"cell": {"a": 7.799, "b": 4.619, "c": 11.014, "beta": 102.8}, "sites": [["Rb", "2e", 0.0459, 0.25, 0.1744], ["Rb", "2e", 0.1968, 0.25, 0.5345], ["Rb", "2e", 0.5632, 0.25, 0.1872], ["Au", "2e", 0.6507, 0.25, 0.6607], ["Cl", "2e", 0.2397, 0.25, 0.9392], ["F", "2e", 0.8779, 0.25, 0.3606]], "relaxed_in": "r²SCAN+rVV10", "starting_structure": "a calculated one from the Alexandria database"}, "ground_state": {"method": "r²SCAN+rVV10", "program": "dft", "energy_above_hull_meV_per_atom": 63, "magnetic_order": "none"}, "notes_on_the_results": {"notes": ["By Löwdin's projections in the DFT code, Au's d orbitals hold 9.96 electrons, and dxy + dx²−y² − (dxz + dyz)/2 − dz² is 0.00, with z along the axis of Vzz. These counts move charge from anions to cations, so they compare only between sites with like neighbours, and to about 0.03 electron. A positive imbalance makes Vzz more positive, but uneven p orbitals, which aren't counted, often outweigh it.", "The gradient at Au is less sure than the known error says. Those of linear gold(I) were 11 to 38% too small, and those of square-planar gold(III) up to 1.9 mm/s off, most of all where the measured one is near zero.", "Where the asymmetry is near 1, Vzz's sign and axis say little."]}, "run_times": {"this_property": ["r²SCAN+rVV10 single point with electric field gradients (12 atoms, 96 k-points): 73 s on 4 vCPUs (Intel Xeon).", "r²SCAN+rVV10 single point (12 atoms, 96 k-points): 13 s on 16 vCPUs (Intel Xeon).", "Together these used 8.3 vCPU-minutes."]}}